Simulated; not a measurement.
{"material": "CrB₂ on GaN(000-1)", "family": "contacts to nitride semiconductors", "design": {"semiconductor": "GaN", "face": "(000-1)", "contact": "CrB2"}, "method": "Our DFT code. The contact is strained by up to 7% to fit the semiconductor's face, in up to eight orientations. For each, the learned potential PET-MAD searches where the two crystals end and how their outer atoms lie. Cells are ranked by its interface energy plus its energy for straining 1 nm of the contact. The lowest four, of those within 0.4 J/m² of the lowest, are relaxed in r²SCAN with PAW at 480 eV. Each alternates semiconductor and contact, with no vacuum and two interfaces, which are searched separately. Unless the face is polar, its barrier is the mean of the two. The electrostatic potential in the semiconductor's middle places the bulk's HSE06 band edges against r²SCAN's Fermi level, and the result is the mean over the cells. A cell's k-mesh is shifted to leave out the zone's centre and its other high-symmetry points, so that r²SCAN's narrow gap holds the Fermi level back less. VASP supplied the edges' small steps from the k-mesh to the true extrema, and the valence edge's rise by spin–orbit coupling.", "check_against_measurements": {"summary": "This method failed its comparison with measurements on such contacts. Against published electron barriers of 13 contacts on GaN and AlN, it was 1.16 eV off (root mean square), though studies of n-type and p-type layers differ by more than that among themselves. Within one study, the difference between two contacts was 1.00 eV off, which is worse than the 0.42 eV of predicting none. AlGaN₂, BN, most compounds and interface energies are unchecked. That comparison came before the search was made to favour stoichiometric faces, and a rerun of most of its cases was still worse than predicting none. The calculated gaps of GaN and AlN are 3.15 and 5.61 eV, against a measured 3.43 (Liu et al., MRS Proceedings) and 6.02 (Physical Review B 82, 075208, 2010). So these values are this method's, and aren't known to be a real contact's.", "properties": {}}, "no_result": "1 of its 1 cells gave no result, as their electrons didn't reach self-consistency, their distances or energies were impossible, or their runs were lost.", "run_times": ["structure search with the learned potential PET-MAD, 7 runs (100 to 269 atoms): 571 to 1,368 s each on 16 vCPUs (AMD EPYC).", "r²SCAN relaxation in our DFT code (269 atoms): 12,546 s on 16 vCPUs (Intel Xeon).", "a step, with no result: 20,197 s on 60 vCPUs (Intel Xeon)."]}